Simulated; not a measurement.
{"formula": "Li2Se", "space_group": "Fm-3m", "property": "orbital make-up of the electronic states", "method": {"name": "r²SCAN, with Löwdin's projections of the states", "program": "our DFT code", "known_error": "In our tests on 61 crystals, our DFT code and VASP agreed within 0.05 eV on a centre and 1 point on a share nine times in ten, but another choice of orbitals often changes a share by 10 to 60% of itself, and typically moves a centre by 0.1 eV, or by 0.3 for an early metal's d and 0.7 for a metal's p."}, "notes": ["Our DFT code projects the states on free atoms' orbitals, made orthogonal by Löwdin's method, and our own script averages over energy, so counts and shares are approximate.", "A shell's centre is the mean energy of the middle 80% of its filled states, over all its element's atoms, and its marks are the means around their 10% and 90% points. Its count includes its share of the bonds, so a formally empty shell has one too.", "Energies are from the valence-band top, and states are counted down to −17 eV. A shell may have gaps between its marks, so its centre is a mean and needn't be a level. Weight in a distant band can pull a mark far out, and the centre too.", "The shares of the highest filled and the lowest empty state are means over any states that are degenerate with them. Those within 0.3 eV can differ, since a flatter band nearby can outweigh that state.", "These states are calculated without spin–orbit coupling, which would split Se 4p.", "The remaining notes are on the crystal's structure and ground state.", "The gap in r²SCAN is typically 20 to 30% too narrow, by our tests."], "caution": "Some of these results are doubtful; see the notes after them.", "structure": {"cell": {"a": 5.985}, "sites": [["Li", "8c", 0.25, 0.25, 0.25], ["Se", "4a", 0, 0, 0]], "relaxed_in": "r²SCAN", "starting_structure": "a measured one from the Crystallography Open Database"}, "values": {"filled_shells": {"Se 4p": {"electrons_per_atom": 5.4, "centre_eV": -1.34, "lower_mark_eV": -2.4, "upper_mark_eV": -0.5}}, "shares_within_0.3_eV_of_the_valence_band_top_percent": {"Se 4p": 98, "the rest": 2}, "shares_within_0.3_eV_of_the_conduction_band_bottom_percent": {"Se 4p": 2, "the rest": 98}, "shares_of_the_highest_filled_state_percent": {"Se 4p": 99, "the rest": 1}, "shares_of_the_lowest_empty_state_percent": {"the rest": 100}}, "ground_state": {"method": "r²SCAN", "program": "our DFT code", "energy_above_hull_meV_per_atom": 0, "magnetic_order": "none"}, "notes_on_the_results": {"notes": ["The rest of the states lies in shells that aren't named, such as most elements' outer s, or in no orbital, as between the atoms. At the conduction-band bottom it is so large that the named shells are a poor description. Most metals' empty p shells aren't projected on, so their neighbours' counts and shares take in part of that weight.", "The remaining notes are on the crystal's structure and ground state.", "Learned potentials relaxed some other structures of this formula and put them higher, and DFT didn't calculate them, so one may still be lower."]}, "run_times": {"this_property": ["Our DFT code, r²SCAN single point with density of states (3 atoms, 7×7×7 k-mesh, 16×16×16 k-mesh for the density of states): 3 s on 4 vCPUs (AMD EPYC)."]}}